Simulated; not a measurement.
{"title": "A matched pair for the selective deposition of HfO₂: HfCl₄, with OctPO₃H₂ as the inhibitor, on Cu(111) and on SiO₂", "precursor": "HfCl₄ [hafnium tetrachloride]", "inhibitor": "OctPO₃H₂ [octylphosphonic acid]", "co-reactant": "H₂O [water]", "series": ["Selective deposition: HfCl₄ [hafnium tetrachloride], after each inhibitor, on two surfaces. The first is bare Cu(111), and the second is amorphous SiO₂ with 4.1 OH per nm²"], "method": "Plane-wave PAW DFT, on periodic slabs. Learned potentials quenched any glass and proposed the poses and paths, and r²SCAN+rVV10 refined the lowest, so it gives the structures, bond lengths and charges. The other functionals' energies are single points on those structures, with hybrids only where the slab has a gap. A lower pose or path may exist, and only a few sorts of first reaction were searched. On a layer those were up to three sorts at what is left of the surface, and one attack on the inhibitor.", "known_errors": "Such calculations failed our test of whether they predict a measured selectivity. A kinetic rule, which we fixed beforehand, turned their energies into a call of growth on one surface, on the other, or with no selectivity. It was right for 22 of 50 published cases (44%), where always saying “no selectivity” is right for 25. Of the 25 selective cases it got 6 and had 3 backwards, and it called 9 of the other 25 selective. Where all the functionals agreed it was right for 19 of 38. On 24 further cases it got 11, as does that same guess. This tests the slabs, the energies and that rule together, and says nothing of any one energy's accuracy. The simpler comparisons of rates that are given here weren't tested themselves, and neither they nor the methods' agreement should be read as a forecast of whether or where a film grows. Each surface is one small, ideal patch, which is taken to stay as it is. A rate is that of the most reactive site that was found, however scarce, so a face with few such sites can seem as reactive as one with many. Steps, grain boundaries, dirt, later reactions, the precursor's decomposition in the gas and the growth of nuclei are left out, so a ratio of first steps' rates isn't a film's selectivity. This method's transition states missed our check against measurements: r²SCAN+rVV10 put 18 of 19, mostly of small molecules on silicon and metals, lower against the gas than experiments do, and was off by 0.38 eV on average (76% of their mean size, or 3.7 decades in a rate at 250 °C), and rev-vdW-DF2 by 0.30 eV (59%). A second check judged r²SCAN+rVV10's mean errors by pass marks that we fixed beforehand. Its measurements are mostly of small molecules, and its desorptions mostly of weakly bound ones, near 200 K. The 55 free-energy barriers to desorption from metals were 22% off, mostly too high, which passes, but is no better than guessing one value for all (rev-vdW-DF2 was 30% off, mostly too low, and misses). Without Au and Ag r²SCAN+rVV10's error is 32%, which would miss. The 31 on bare oxides and graphite were 18% off, which passes (rev-vdW-DF2 was 29% off, and misses). The 20 prefactors of desorption were 1.5 decades off, mostly too high, which only just passes, but is no better than guessing one value for all. The 16 free-energy barriers to a first reaction on metals were 26% off, mostly too low, which misses (rev-vdW-DF2 was 26% off, mostly too low, and misses). The 14 free-energy barriers to a layer's decomposition on metals were 51% off, mostly too high, which misses, and is no better than guessing one value for all (rev-vdW-DF2 was 50% off, and misses). The worst was four times too high, in a perfect layer that left its fragments no free site, and 3 more layers gave no value. The 10 chances that a precursor reacts at a collision were 4.2 decades off, too high in 8, which misses, and is no better than guessing one value for all (rev-vdW-DF2 was 4.0 decades off, too high in 8, and misses). About half of those references are our estimates from the dose that saturates a face, whereas the calculation is for its best site. The 12 chances that H₂ or CH₄ reacts at a collision with a metal were 1.6 decades off, too high in 12, which passes (rev-vdW-DF2 was 1.0 decades off, too high in 10, and passes). The 43 full layers' densities were 27% off, which misses. On metals the outcome was right for 42 of 43 molecules that react on heating, and 18 of 27 that leave whole, which misses. Another 5 of its slowest cases hadn't ended. No rate was checked for a precursor of Mo, Ru or Hf, on a native oxide, or for any precursor on a layer. The SiO₂ slab isn't in its lowest form. The values here count from the slab as it was prepared, unless they say otherwise.", "definitions": "Energies are electronic ones, in eV, with no zero-point term. A binding energy, a top and a reaction energy count from the surface and the molecule apart, and are negative where they lie lower. A reaction's top is its highest saddle, or what stands in for one, and its products may lie higher still. Its barrier is that top above the whole molecule's bound state, as it's given. No barrier was searched between that state and the gas or a path's start, so the desorption barrier is taken as the binding's size. A reaction's values are those of the site where its path was followed, and its product may lie lower at another. A table of the fastest reaction's rates takes each method's own fastest at each temperature. But on a layer each reaction's way in from the gas was followed too, and gives the top where it's the harder step. A layer's loss counts from the intact layer, with any co-reactant apart. It's that of one of the better-held molecules, so a weaker one may go sooner, and the last ones later. A method that has no value for it is given r²SCAN+rVV10's in the fates. Those and the uptakes are a freshly dosed layer's, before any co-reactant. A star marks what is bound to the surface, and ·H a molecule or ligand that has taken up a hydrogen.", "rates": {"about": "Rates are by transition-state theory, from each named method's energies on r²SCAN+rVV10's structures, with a value for each temperature. The spread is the range of the methods' logarithms. rev-vdW-DF2 and optB88-vdW are close kin, so their agreement shows little. Gases are ideal, with their translation, rigid rotation, symmetry number and spin. Calculated vibrations are r²SCAN+rVV10's harmonic ones, of the whole molecule and of the surface's light atoms that it engages. A small imaginary one counts as real, and any under 50 cm⁻¹ is raised to that. Vibrations from the clean face are r²SCAN+rVV10's harmonic ones for the same sort of state without the inhibitor, so they leave out any entropy that crowding takes. Estimated vibrations come from a rule of ours, which turns a gas's rigid motions into soft vibrations and is fitted to calculated ones, so their prefactors are only typical ones. On 919 calculated states, most of them outside that fit, it misses the free energy's thermal part by 12% on average (about 13-fold in a rate at 280 °C), and by far more with bulky ligands, so it's shifted to match a like calculated state where there is one. Every site is taken to cover 0.2 nm², to match the calculated one, to ignore its neighbours and to trap each molecule that strikes it while it's empty. Desorption follows from that by detailed balance. “At once” marks a constant over kT/h, about 10¹³ s⁻¹, where this theory fails and no spread is given. A reaction's rate is how fast an unreacted site is converted for good, if that were its only reaction. A product can fall back until its by-product leaves, or until a further step uses it up, which is assumed to take a second. Only the time that a site spends unreacted is counted, so a rate can exceed that step's. A layer's group that leaves as a molecule counts as lost only once it's in the gas. An H atom that splits off an arriving molecule on a metal is assumed not to return. The rate includes the wait for a molecule, so it can't exceed the collisions, and methods that all reach that limit may still differ on the barrier. Tunnelling, other conformers and a weakly bound molecule's free gliding are left out, so the spread isn't the whole error. These are single steps on an ideal face, and not rates of growth.", "celsius": [150, 250, 350], "pressures_Pa": {"precursor": 10, "inhibitor": 100, "co-reactant": 100}}, "surfaces": {"Cu(111)": {"is": "bare Cu(111)", "work_function_eV": {"r²SCAN+rVV10": 4.93}}, "SiO₂": {"is": "amorphous SiO₂ with 4.1 OH per nm²", "note": "This is one patch of 1.5 nm² of one glass, whose sites differ from each other and from other patches'. It has strained small rings, and hollows about 5 Å deep.", "slab's_band_edges_from_the_vacuum_eV": {"r²SCAN+rVV10": {"highest_filled": -8.15, "lowest_empty": -1.93}, "HSE06-D3(BJ)": {"highest_filled": -9.09, "lowest_empty": -1.75}}}}, "precursor_on_the_clean_surfaces": {"Cu(111)": {"cell": "0.88 nm², 64 atoms before the gas, 4×4 k-points and 510 eV", "whole_molecule": {"held_by": "4 bonds between its Hf and the face's Cu and 3 bonds between its Cl and the face's Cu", "shortest_distances_Å": {"its Hf to the face's Cu": 2.51, "its Cl to the face's Cu": 2.43}, "its_most_stretched_bond": "Hf–Cl, by 8%", "bader_charge_of_the_bound_molecule_e": -0.3, "binding_energy_eV": {"r²SCAN+rVV10": -1.24, "rev-vdW-DF2": -0.72, "optB88-vdW": -0.78, "spread": "0.52 eV (42%)"}, "vibrations": "calculated", "desorption": {"log10_prefactor_per_second_at_250_C": 16.5, "log10_rate_constant_per_second": {"r²SCAN+rVV10": [3.0, 5.6, 7.4], "rev-vdW-DF2": [9.2, 10.6, 11.6], "optB88-vdW": [8.5, 10.1, 11.1], "spread": [6.2, 5.0, 4.2]}}}, "fastest_reaction_by_r²SCAN+rVV10_at_250_C": {"equation": "HfCl₄ → HfCl₃* + Cl*", "doubts": ["Some of these results are doubtful; see the notes after them."], "sort": "scission of its Hf–Cl bond", "lengths_at_its_top_Å": {"Hf–Cl, parting": 2.95}, "bader_charge_of_the_gas's_atoms_at_its_end_e": -0.21, "reaction_energy_eV": {"r²SCAN+rVV10": -1.19, "rev-vdW-DF2": -0.71, "optB88-vdW": -0.77, "spread": "0.48 eV (40%)"}, "vibrations": "calculated", "log10_prefactor_per_second_at_250_C": 12.8, "notes_on_the_results": {"doubts": ["By r²SCAN+rVV10 at 250 °C its product mostly falls back, so its rate rests on the assumed further step, and would be higher if that is quicker, as when its parts move apart on the metal or one of them desorbs."]}}}, "SiO₂": {"cell": "1.45 nm², 101 atoms before the gas, 1×1 k-points and 540 eV", "whole_molecule": {"held_by": "2 bonds between its Hf and the face's O and 2 hydrogen bonds between its Cl and the face's H", "shortest_distances_Å": {"its Hf to the face's O": 2.32, "its Cl to the face's H": 2.36}, "its_most_stretched_bond": "Hf–Cl, by 6%", "bader_charge_of_the_bound_molecule_e": -0.04, "binding_energy_eV": {"r²SCAN+rVV10": -1.32, "rev-vdW-DF2": -1.03, "optB88-vdW": -1.28, "HSE06-D3(BJ)": -1.36, "ωB97M-V": -1.44, "spread": "0.41 eV (31%)"}, "vibrations": "calculated", "desorption": {"log10_prefactor_per_second_at_250_C": 17.4, "log10_rate_constant_per_second": {"r²SCAN+rVV10": [3.0, 5.7, 7.6], "rev-vdW-DF2": [6.4, 8.5, 9.9], "optB88-vdW": [3.5, 6.2, 8.0], "HSE06-D3(BJ)": [2.5, 5.4, 7.3], "ωB97M-V": [1.6, 4.6, 6.7], "spread": [4.8, 3.9]}}}, "fastest_reaction_by_r²SCAN+rVV10_at_250_C": {"equation": "O–H* + HfCl₄ → O–HfCl₃* + HCl", "sort": "exchange of its Cl with the face's O–H", "lengths_at_its_top_Å": {"O–H, parting": 1.39, "H–Cl, forming": 1.43, "Hf–O, forming": 2.1}, "reaction_energy_with_the_by_product_in_the_gas_eV": {"r²SCAN+rVV10": -0.56, "rev-vdW-DF2": -0.43, "optB88-vdW": -0.59, "HSE06-D3(BJ)": -0.66, "ωB97M-V": -0.67, "spread": "0.24 eV (43%)"}, "desorption_barrier_of_the_by_product_eV": {"r²SCAN+rVV10": 0.5, "rev-vdW-DF2": 0.4, "optB88-vdW": 0.49, "HSE06-D3(BJ)": 0.43, "ωB97M-V": 0.49, "spread": "0.10 eV (20%)"}, "vibrations": "calculated", "log10_prefactor_per_second_at_250_C": 12.5}}}, "inhibitor_on_the_clean_surfaces": {"Cu(111)": {"cell": "1.48 nm², 108 atoms before the gas, 3×3 k-points and 540 eV", "doubts": ["Some of these results are doubtful; see the notes after them."], "whole_molecule": {"held_by": "1 bond between its O and the face's Cu", "shortest_distances_Å": {"its O to the face's Cu": 2.02}, "bader_charge_of_the_bound_molecule_e": -0.09, "binding_energy_eV": {"r²SCAN+rVV10": -1.86, "rev-vdW-DF2": -1.43, "optB88-vdW": -1.69, "spread": "0.43 eV (23%)"}, "vibrations": "calculated", "desorption": {"log10_prefactor_per_second_at_250_C": 20.1, "log10_rate_constant_per_second": {"r²SCAN+rVV10": [-1.8, 5.3], "rev-vdW-DF2": [3.3, 6.6, 8.7], "optB88-vdW": [0.3, 4.1, 6.7]}}}, "fastest_reaction_by_r²SCAN+rVV10_at_250_C": {"equation": "OctPO₃H₂ → C₈H₁₈O₃P* + H*, by O–H scission", "doubts": ["Some of these results are doubtful; see the notes after them."], "sort": "scission of its O–H bond", "lengths_at_its_top_Å": {"O–H, parting": 1.39}, "bader_charge_of_the_gas's_atoms_at_its_end_e": -1.04, "reaction_energy_eV": {"r²SCAN+rVV10": -2.29, "rev-vdW-DF2": -1.55, "optB88-vdW": -1.79, "spread": "0.74 eV (32%)"}, "vibrations": "calculated", "log10_prefactor_per_second_at_250_C": 13.4, "notes_on_the_results": {"doubts": ["By r²SCAN+rVV10 at 250 °C its H could return within a second, so its rate holds only if that H is carried off.", "On its path the molecule comes near its periodic image, so the values include that contact.", "Its reaction energy is that of a lower form of the product, to which no way was calculated."]}}, "other_reactions": [{"equation": "OctPO₃H₂ → C₈H₁₈O₃P* + H*, by C–H scission", "doubts": ["Some of these results are doubtful; see the notes after them."], "r²SCAN+rVV10": {"reaction_energy_eV": -1.01}, "notes_on_the_results": {"doubts": ["On its path the molecule comes near its periodic image, so the values include that contact."]}}], "notes_on_the_results": {"doubts": ["The bound molecule comes within 2.1 Å of its periodic image, so its energy includes that contact."]}}, "SiO₂": {"cell": "2.90 nm², 202 atoms before the gas, 1×1 k-points and 540 eV", "whole_molecule": {"held_by": "2 hydrogen bonds between its O and the face's H and 2 hydrogen bonds between its H and the face's O", "shortest_distances_Å": {"its O to the face's H": 1.68, "its H to the face's O": 1.87}, "bader_charge_of_the_bound_molecule_e": 0.05, "binding_energy_eV": {"r²SCAN+rVV10": -1.79, "rev-vdW-DF2": -1.69, "optB88-vdW": -2.03, "HSE06-D3(BJ)": -1.92, "ωB97M-V": -1.79, "spread": "0.34 eV (19%)"}, "vibrations": "calculated", "desorption": {"log10_prefactor_per_second_at_250_C": 21.3, "log10_rate_constant_per_second": {"r²SCAN+rVV10": [0.9, 4.8, 7.4], "rev-vdW-DF2": [2.1, 5.8, 8.3], "optB88-vdW": [-1.9, 2.5, 5.5], "HSE06-D3(BJ)": [-0.6, 3.6, 6.4], "ωB97M-V": [1.0, 4.9, 7.5], "spread": [4.0, 3.3, 2.8]}}}, "fastest_reaction_by_r²SCAN+rVV10_at_250_C": {"equation": "OH* + OctPO₃H₂ → C₈H₁₈O₃P* + H₂O", "sort": "condensation of its O–H with the face's O–H group", "lengths_at_its_top_Å": {"O–H, parting": 1.23, "Si–O, parting": 1.77, "H–O, forming": 1.17, "Si–O, forming": 1.81}, "reaction_energy_with_the_by_product_in_the_gas_eV": {"r²SCAN+rVV10": -1.22, "rev-vdW-DF2": -1.11, "optB88-vdW": -1.35, "HSE06-D3(BJ)": -1.31, "ωB97M-V": -1.23, "spread": "0.24 eV (20%)"}, "desorption_barrier_of_the_by_product_eV": {"r²SCAN+rVV10": 0.29, "rev-vdW-DF2": 0.12, "optB88-vdW": 0.2, "HSE06-D3(BJ)": 0.09, "ωB97M-V": 0.27, "spread": "0.20 eV (69%)"}, "vibrations": "calculated and estimated", "log10_prefactor_per_second_at_250_C": 11.8}, "other_reactions": [{"equation": "OctPO₃H₂ → C₈H₁₈O₃P* + H*, by O–H scission, opening one of the face's Si–O bonds", "r²SCAN+rVV10": {"reaction_energy_eV": -1.97}, "notes_on_the_results": {"doubts": ["At 250 °C its product mostly falls back.", "A path with a saddle 0.17 eV lower was passed over, for its poorer product or its other stages."]}}]}}, "inhibitor_layers": {"Cu(111)": {"form": "a layer of PC₈H₁₈O₃ from OctPO₃H₂, held by O–Cu bonds (OctPO₃H₂ → PC₈H₁₈O₃* + ½ H₂)", "molecules_in_the_cell": 8, "molecules_per_nm2": 5.4, "height_Å": 13.2, "bonds_to_the_face": {"O–Cu": {"for_each_molecule": 2.2, "mean_Å": 2.08}}, "share_of_the_face_hidden_from_above": 1.0, "widest_opening_from_above_Å": 0.0, "widest_opening_with_one_missing_Å": 0.4, "energy_of_adding_the_first_eV": {"r²SCAN+rVV10": -1.92, "rev-vdW-DF2": -1.31, "optB88-vdW": -1.59, "spread": "0.61 eV (32%)"}, "loss_by_heat": {"equation": "2 PC₈H₁₈O₃* → PC₈H₁₈O₂* + PC₈H₁₇O₃* + HO*", "doubts": ["An acid's layer on a metal may also decompose by C–H scission, which wasn't searched, and so may go far sooner than this.", "Some of these results are doubtful; see the notes after them."], "reaction_energy_eV": {"r²SCAN+rVV10": 2.03, "rev-vdW-DF2": 2.17, "optB88-vdW": 2.22, "spread": "0.19 eV (9%)"}, "vibrations": "calculated and estimated", "log10_rate_of_crossing_its_top_per_molecule_per_second": {"r²SCAN+rVV10": [-17.4, -11.5, -7.5], "rev-vdW-DF2": [-17.2, -11.3, -7.4], "optB88-vdW": [-18.2, -12.2, -8.1], "spread": [1.0, 0.9, 0.7]}, "notes_on_the_results": {"doubts": ["By r²SCAN+rVV10 at 250 °C its product mostly falls back, so its rate of crossing is an upper limit on its decomposing by this path.", "In 2 PC₈H₁₈O₃* → PC₈H₁₈O₂* + PC₈H₁₇O₃* + HO* nothing was followed to the gas. Its products lie where the path ended, which may be far above their lowest places. So the molecule may decompose nearly as fast as it crosses that top.", "A path with a saddle 1.36 eV lower was passed over, for its poorer product or its other stages.", "At the top of C₈H₁₈O₃P* → C₈H₁₇* + HO₃P* one of the face's Cu atoms is pulled 2.3 Å out of it. The top's energy includes that, so it isn't the reaction's on a flat face."]}}, "loss_by_H₂O": {"equation": "C₈H₁₈O₃P* + H₂O → OctPO₃H₂ + OH* (one of its paths)", "doubts": ["Some of these results are doubtful; see the notes after them."], "note": "In r²SCAN+rVV10 its top is crossed far faster than this, and the rate is set by the escape of what leaves.", "reaction_energy_with_the_by_product_adsorbed_eV": {"r²SCAN+rVV10": 0.4, "rev-vdW-DF2": 0.54, "optB88-vdW": 0.52, "spread": "0.14 eV (35%)"}, "reaction_energy_with_the_by_product_in_the_gas_eV": {"r²SCAN+rVV10": 1.74, "rev-vdW-DF2": 1.34, "optB88-vdW": 1.91, "spread": "0.57 eV (33%)"}, "vibrations": "estimated", "log10_rate_per_molecule_per_second": {"r²SCAN+rVV10": [-9.0, -5.0, -2.5], "rev-vdW-DF2": [-5.3, -3.9, -3.1], "optB88-vdW": [-11.1, -6.7, -3.8], "spread": [5.8, 2.8, 1.3]}, "notes_on_the_results": {"doubts": ["A stretch of its way has no located saddle, and a higher one may lie there.", "Its top has no imaginary vibration among the atoms that were moved, so it's very flat, or needs more of the face to move.", "This is of H₂O's binding. The face has rearranged under the bound molecule, in that 5 of its Cu–O bonds parted. The binding includes that, and no barrier to it was searched for.", "The layer is crowded, in that its weakest molecule gains 0.4 eV less than a lone one in r²SCAN+rVV10. Any one molecule's loss can relieve that, so a fast loss may only thin the layer."]}}}, "SiO₂": {"form": "a layer of PC₈H₁₈O₃ from OctPO₃H₂, held by O–Si bonds, in place of some of the face's OH (OctPO₃H₂ + OH* → PC₈H₁₈O₃* + H₂O)", "molecules_in_the_cell": 6, "molecules_per_nm2": 4.1, "height_Å": 9.7, "bonds_to_the_face": {"O–Si": {"for_each_molecule": 1.2, "mean_Å": 1.67}}, "share_of_the_face_hidden_from_above": 1.0, "widest_opening_from_above_Å": 0.2, "widest_opening_with_one_missing_Å": 0.7, "energy_of_adding_the_first_eV": {"r²SCAN+rVV10": -1.18, "rev-vdW-DF2": -1.12, "optB88-vdW": -1.49, "HSE06-D3(BJ)": -1.34, "ωB97M-V": -1.28, "spread": "0.37 eV (31%)"}, "loss_by_H₂O": {"equation": "C₈H₁₈O₃P* + H₂O → OctPO₃H₂ + OH*", "doubts": ["Some of these results are doubtful; see the notes after them."], "note": "In r²SCAN+rVV10 its top is crossed far faster than this, and the rate is set by the escape of what leaves.", "reaction_energy_with_the_by_product_adsorbed_eV": {"r²SCAN+rVV10": -0.43, "rev-vdW-DF2": -0.47, "optB88-vdW": -0.52, "HSE06-D3(BJ)": -0.36, "ωB97M-V": -0.44, "spread": "0.16 eV (37%)"}, "reaction_energy_with_the_by_product_in_the_gas_eV": {"r²SCAN+rVV10": 1.07, "rev-vdW-DF2": 0.78, "optB88-vdW": 1.18, "HSE06-D3(BJ)": 1.04, "ωB97M-V": 1.2, "spread": "0.42 eV (39%)"}, "vibrations": "calculated", "log10_rate_per_molecule_per_second": {"r²SCAN+rVV10": [-1.0, 1.6], "rev-vdW-DF2": [2.5, 4.0, 4.0], "optB88-vdW": [-2.2, 0.5], "HSE06-D3(BJ)": [-0.6, 1.8], "ωB97M-V": [-2.5, 0.3, 2.2]}, "notes_on_the_results": {"doubts": ["One of its bonds parts where no saddle was located, so its saddle is that of another stage.", "The layer is crowded, in that its weakest molecule gains 0.4 eV less than a lone one in r²SCAN+rVV10. Any one molecule's loss can relieve that, so a fast loss may only thin the layer."]}}}}, "precursor_on_a_full_layer": {"Cu(111)": {"cell": "1.48 nm², with 348 atoms in the slab and its layer, 2×2 k-points and a cutoff of 540 eV", "whole_molecule": {"held_by": "no bond or hydrogen bond, going by distances", "shortest_distances_Å": {"its Hf to an inhibitor's H": 2.82}, "bader_charge_of_the_bound_molecule_e": 0.0, "binding_energy_eV": {"r²SCAN+rVV10": -0.34, "rev-vdW-DF2": -0.28, "optB88-vdW": -0.44, "spread": "0.16 eV (47%)"}, "vibrations": "estimated", "desorption": {"log10_rate_constant_per_second": {"r²SCAN+rVV10": ["at once", "at once", "at once"], "rev-vdW-DF2": ["at once", "at once", "at once"], "optB88-vdW": [12.5, "at once", "at once"]}}}}, "SiO₂": {"cell": "1.45 nm², with 269 atoms in the slab and its layer, 1×1 k-points and a cutoff of 540 eV", "not_searched": ["The layer leaves no site for exchange of its Cl with the face's O–H."], "whole_molecule": {"held_by": "no bond or hydrogen bond, going by distances", "shortest_distances_Å": {"its Hf to an inhibitor's H": 3.37}, "height_of_its_Hf_above_the_undisturbed_layer's_highest_heavy_atom_Å": 0.6, "bader_charge_of_the_bound_molecule_e": 0.01, "binding_energy_eV": {"r²SCAN+rVV10": -0.49, "rev-vdW-DF2": -0.43, "optB88-vdW": -0.64, "HSE06-D3(BJ)": -0.58, "ωB97M-V": -0.55, "spread": "0.21 eV (43%)"}, "vibrations": "estimated", "desorption": {"log10_prefactor_per_second_at_250_C": 16.5, "log10_rate_constant_per_second": {"r²SCAN+rVV10": [12.0, 12.9, "at once"], "rev-vdW-DF2": [12.7, "at once", "at once"], "optB88-vdW": [10.2, 11.4, 12.2], "HSE06-D3(BJ)": [10.9, 12.0, 12.7], "ωB97M-V": [11.3, 12.3, 12.9], "spread": [2.5, null, null]}}}}}, "precursor_on_a_layer_with_one_molecule_missing": {"Cu(111)": {"cell": "1.48 nm², with 318 atoms in the slab and its layer, 2×2 k-points and a cutoff of 540 eV", "whole_molecule": {"held_by": "no bond or hydrogen bond, going by distances", "shortest_distances_Å": {"its Hf to an inhibitor's H": 2.84}, "height_of_its_Hf_above_the_undisturbed_layer's_highest_heavy_atom_Å": 2.6, "bader_charge_of_the_bound_molecule_e": 0.0, "binding_energy_eV": {"r²SCAN+rVV10": -0.35, "rev-vdW-DF2": -0.3, "optB88-vdW": -0.46, "spread": "0.16 eV (46%)"}, "vibrations": "estimated", "desorption": {"log10_rate_constant_per_second": {"r²SCAN+rVV10": ["at once", "at once", "at once"], "rev-vdW-DF2": ["at once", "at once", "at once"], "optB88-vdW": [12.3, "at once", "at once"]}}}, "notes_on_the_results": {"doubts": ["The search met a form of the layer that lies 0.40 eV below the one that it was given, and its energies count from that."]}}}, "comparison": {"about": "These are calculated steps on ideal slabs, and no forecast of whether or where a film grows, even where the methods agree. A rule that we built on such steps called 22 of 50 published cases of selective deposition rightly (44%), where always saying “no selectivity” gets 25. What follows comes from the same states as the rates above. The precursor's uptake is how often an empty site gains it for at least a second. Where the bound molecule stays that long, every collision is assumed to count, less any that a calculated saddle before that state turns back. Otherwise it's the collisions times the chance of its likeliest reaction that leaves its central atom there. It has a range where a product can fall back or carry that atom off, or where the whole molecule, if it ignored its neighbours, would fill most sites but leaves within a second, as the further step that uses that state up takes a second or no time. Where r²SCAN+rVV10 has a by-product leave within that second, its calculated exit is the further step, and gives no range. By our own criterion the inhibitor stays where a lone molecule takes the layer's form within 100 s at 100 Pa, and then can't return to the gas within a second. A form that loses an H to a metal, or an acidic one to a bare metallic nitride's N or a metal's adsorbed O (whose hop to the metal is assumed), stays instead unless it's over 0.2 eV uphill in free energy, with that H adsorbed or gone as H₂ at 0.1 Pa, and always where we lack the H's energy. The layer is then taken to be complete, unless heat removes one of its molecules, or takes one over the top of a scission on a metal (other than a β hydrogen's), within a second, which may only thin it, and the precursor then has no rate. Nor has it where a form that wouldn't last crosses such a top, or loses one of two fragments other than H, sooner than it returns to the gas. Otherwise, where no form stays the surface is taken to be clean, though a few molecules may still break there, and where only another form does, whose layer wasn't calculated, the precursor has no rate. A layer is full by our own cut-off on what a further molecule gains, and a missing molecule's site is as it was before the inhibitor came. Further bonds, cross-links and reactions of a molecule's leftover ligands are left out, and only a few sorts of loss were searched. A form that has given off a by-product is assumed not to return, though on a hydroxylated oxide it might, by taking a neighbouring OH's proton.", "the_inhibitor's_fate": {"Cu(111)": {"note": "These leave out a possible way of decomposing, which wasn't searched.", "r²SCAN+rVV10": ["stays", "stays", "stays"], "rev-vdW-DF2": ["stays", "stays", "stays"], "optB88-vdW": ["stays", "stays", "stays"]}, "SiO₂": {"note": "These leave out its decomposition, which has no calculated rate.", "r²SCAN+rVV10": ["stays", "stays", "stays"], "rev-vdW-DF2": ["stays", "stays", "stays"], "optB88-vdW": ["stays", "stays", "stays"], "ωB97M-V": ["stays", "stays", "stays"]}}, "log10_of_the_precursor's_uptake_on_Cu(111)_over_that_on_SiO₂": {"without the inhibitor": {"r²SCAN+rVV10": ["-3.0 to 0.0", "-5.5 to 0.0", "-7.1 to 0.0"], "rev-vdW-DF2": ["-8.7 to 0.1", "-9.8 to 0.4", "-10.1 to 0.9"], "optB88-vdW": ["-8.1 to 0.0", "-9.6 to 0.0", "-10.5 to 0.0"], "spread": [5.7, 4.3, 3.4]}}, "at_250_C": {"the inhibitor": "By r²SCAN+rVV10, on Cu(111) the inhibitor stays, and on SiO₂ it stays. On Cu(111) the layer may decompose far sooner than calculated, by a scission that wasn't searched. On SiO₂ H₂O removes a better-held molecule of the layer in very roughly 10^-2 s (C₈H₁₈O₃P* + H₂O → OctPO₃H₂ + OH*, +1.1 eV), which may only thin it, as it's crowded. What that leaves can differ from the calculated gap. On SiO₂ no rate is given for the layer's loss by heat.", "without the inhibitor": "By r²SCAN+rVV10, on Cu(111) the precursor is taken up by reacting (HfCl₄ → HfCl₃* + Cl*), at about 10^-1 s⁻¹, or at about 10^4 s⁻¹ if that product, which can fall back, is used up at once. On SiO₂ the precursor is taken up by reacting (O–H* + HfCl₄ → O–HfCl₃* + HCl), at about 10^4 s⁻¹. Its calculated uptake is left undecided between the two by all 3 methods."}}, "run_times": {"about": "Measured hours of all the calculations that this pair draws on, most of which other records share. A card is a GPU.", "programs": ["dft", "dft", "PET-MAD-S 1.6.0", "dft-python", "simple-dftd3 1.7"], "r²SCAN+rVV10": {"core_hours": 4444.77}, "rev-vdW-DF2": {"core_hours": 515.57}, "optB88-vdW": {"core_hours": 480.35}, "HSE06-D3(BJ)": {"core_hours": 141.97, "card_hours": 0.03}, "ωB97M-V": {"core_hours": 468.39, "card_hours": 0.08}, "searches, and other runs": {"core_hours": 1869.19, "card_hours": 0.34}}}